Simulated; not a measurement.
{"formula": "SrCaO2", "space_group": "P4/mmm", "property": "band gap under pressure", "method": {"name": "r²SCAN, from cells of slightly less and more volume with the shape and atoms relaxed, at 0 K", "program": "dft", "known_error": "In our tests of r²SCAN on nine mostly stiff crystals without moments, the gap's dE/d ln V was on average 1.0 eV from the measured one and its dE/dP 7 meV per GPa, though a soft crystal's error per GPa can be many times that."}, "notes": ["The remaining notes are on the crystal's structure and ground state.", "The gap in r²SCAN is typically 20 to 30% too narrow, by our tests."], "caution": "Some of these results are doubtful; see the notes after them.", "structure": {"cell": {"a": 3.534, "c": 4.993}, "sites": [["Sr", "1a", 0, 0, 0], ["Ca", "1d", 0.5, 0.5, 0.5], ["O", "1b", 0, 0, 0.5], ["O", "1c", 0.5, 0.5, 0]], "relaxed_in": "r²SCAN", "starting_structure": "a calculated one from the Materials Project"}, "values": {"gap_slope_with_pressure_meV_per_GPa": -7.0, "gap_slope_with_log_volume_eV": 0.72, "least_direct_gap_slope_with_log_volume_eV": 0.72, "hydrostatic_bulk_modulus_GPa": 103}, "ground_state": {"method": "r²SCAN", "program": "dft", "energy_above_hull_meV_per_atom": 54, "band_gap_eV": 3.86, "magnetic_order": "none"}, "notes_on_the_results": {"notes": ["With 2% less and more volume (steps of 0.02 in ln V), and the shape and atoms relaxed, the pressure changes by +2.16 and −1.97 GPa, which is a bulk modulus of 103 GPa. Each 1% of volume changes a by 0.33% and c by 0.33%.", "The r²SCAN gap changes by −16 meV when squeezed and by +13 meV when stretched, so dE/d ln V is 0.72 eV and dE/dP is −7.0 meV per GPa.", "The gap stays direct, so the least direct gap has nearly the same slope.", "A slope of under 1 eV in the volume is within the method's error, so even its sign is unsure.", "The remaining notes are on the crystal's structure and ground state.", "Another structure of this formula, one from Alexandria in space group R-3m, lies 26 meV per atom below the crystal."]}, "run_times": {"this_property": ["r²SCAN relaxation in a fixed cell, 5 runs (4 atoms, 576 k-points, 1 step): 6 to 8 s each on 4 vCPUs (AMD EPYC), summing to 34 s.", "r²SCAN single point with band energies, 3 runs (4 atoms, 150 k-points, bands at 39 k-points): 5 s each on 4 vCPUs (AMD EPYC), summing to 15 s.", "Together these used 3.3 vCPU-minutes."]}}